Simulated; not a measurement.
{"formula": "FrSrSb", "space_group": "P4/nmm", "property": "spin–orbit splittings at the band edges", "method": {"name": "r²SCAN with spin–orbit coupling", "program": "dft", "known_error": "In our tests on 11 semiconductors with no atom heavier than tellurium, r²SCAN's split-off energies were typically 5% under the measured ones (in Carrier and Wei, arXiv:cond-mat/0403409), while its gaps are usually too narrow, and its spin splittings have had only one test against measurement (Sakano et al., arXiv:1205.3005)."}, "notes": ["The bands, and so the gap, were made self-consistent with spin–orbit coupling, with no atom moved.", "The crystal has an inversion, which with time reversal keeps every level twofold, so no band's spins are split.", "Coordinates of k are in the reciprocal axes of the conventional cell.", "The remaining notes are on the crystal's structure and ground state.", "Nearly all the compounds of Fr from which the hull is built are copies of like elements' compounds, so a missing competing phase is likelier than usual.", "The gap in r²SCAN+rVV10 is typically 20 to 30% too narrow, by our tests."], "structure": {"origin_choice": 2, "cell": {"a": 5.688, "c": 8.901}, "sites": [["Fr", "2c", 0.25, 0.25, 0.3705], ["Sr", "2a", 0.75, 0.25, 0], ["Sb", "2c", 0.25, 0.25, 0.8077]], "relaxed_in": "r²SCAN+rVV10", "starting_structure": "a guess, made by putting other elements into another crystal's structure, with its cell estimated from like compounds, by learned potentials and a fit to DFT's volumes"}, "values": {"r²SCAN_gap_without_the_coupling_eV": 1.52, "r²SCAN_gap_with_the_coupling_eV": 1.44, "valence_top_at": "near k = (0.46, 0.46, 0)", "conduction_bottom_at": "Γ", "valence_spin_splitting_meV": 0, "valence_spin_splitting_coefficient_α_eV_Å": 0, "conduction_spin_splitting_meV": 0, "conduction_spin_splitting_coefficient_α_eV_Å": 0}, "ground_state": {"method": "r²SCAN+rVV10", "program": "dft", "energy_above_hull_meV_per_atom": 0, "magnetic_order": "none"}, "notes_on_the_results": {"notes": ["Without the coupling, neither edge is a threefold level that lies clear of the other bands, so no split-off energy is given."]}, "run_times": {"this_property": ["r²SCAN single point, 2 runs (6 atoms): 10 s (36 k-points) and 14 s (150 k-points) on 4 vCPUs (Intel Xeon).", "r²SCAN single point with band energies, 2 runs (6 atoms, 36 k-points): 11 s (bands at 6 k-points) and 26 s (bands at 44 k-points) on 4 vCPUs (Intel Xeon).", "r²SCAN+SOC single point with band energies (6 atoms, 36 k-points, with a search for the band edges over many further k-points): 54 s on 16 vCPUs (AMD EPYC).", "Together these used 18 vCPU-minutes."]}}